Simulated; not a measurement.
{"material": "amorphous Ge₃₀Si₆Se₆₄", "family": "chalcogenide glasses", "design": {"Ge": 30, "As": 0, "Sb": 0, "Si": 6, "Ga": 0, "chalcogens": {"Se": 100}}, "nominal_atomic_percent": {"Ge": 30, "Si": 6, "Se": 64.0}, "method": "A learned potential (a NEP fitted to r²SCAN-D3) cooled 16 melts of about 400 atoms from 1400 K at 0.5 K/ps in LAMMPS. The melts were cooled under 0.1 GPa, which was then released. The densities and neighbours are the potential's, at 300 K, over the 16 that stayed amorphous. The mean coordination counts an atom's neighbours, which lie within 1.18 times the sum of the covalent radii. The neighbours are counted in the same way. The rest are means over small cells, which the potential quenched faster. r²SCAN-D3 in the DFT code relaxed the atoms without spin, in a cell whose volume the potential had set, and HSE06 was run on the result. A gap lies between a cell's highest filled and lowest empty levels at Γ. The gap without tail states leaves about four orbitals per hundred atoms out of each band. The formation energy is from the elements' crystals, with no correction. The quench is many orders of magnitude faster than any real melt's, and the glass has no hydrogen or pores, so a deposited film may be denser or lighter. This composition may crystallise or unmix when it is really melted. In tests r²SCAN-D3 lowered the potential's resting cells by 20 to 75 meV/atom, so the potential's structures are approximate.", "check_against_measurements": {"summary": "This method's density was compared with 44 bulk chalcogenide glasses. It was 5% low on average and 12% low at worst, and a change between any two was off by 4.4% (root mean square). Between like glasses of one series it did no better than keeping the volume of an atom constant. The error follows the composition, for a reason that is unchecked. Ge–As–Se glasses with at most 25% Ge and at least 60% Se were 6 to 10% too light and GeS₂ 12%, while selenides with 33 to 40% Ge were within 2%, glasses with Ga within about 3%, and tellurides 0 to 5% too light. The number density is the same quantity over the known mean mass, so it has the same errors. No deposited film was compared, and nor was any gap, formation energy or coordination number.", "properties": {"density": {"bar": "met", "least_change_taken_as_resolved": "13%"}, "number density": {"bar": "met", "least_change_taken_as_resolved": "13%"}}}, "density_g_per_cm3": {"mean": 3.983, "standard_error": 0.011}, "atoms_per_nm3": {"mean": 32.405, "standard_error": 0.091}, "mean_coordination": {"mean": 2.71, "standard_error": 0.004}, "formation_energy_ev_per_atom": {"mean": -0.228, "standard_error": 0.004}, "r2scan_gap_ev": {"mean": 0.879, "standard_error": 0.139}, "r2scan_gap_without_tail_states_ev": {"mean": 1.687, "standard_error": 0.064}, "hse06_gap_ev": {"mean": 1.309, "standard_error": 0.16}, "hse06_gap_without_tail_states_ev": {"mean": 2.226, "standard_error": 0.077}, "each_glass_density_g_per_cm3": [3.9, 4.0, 3.973, 4.014, 4.009, 3.969, 4.002, 4.027, 4.023, 3.99, 3.922, 4.068, 3.943, 3.916, 3.978, 3.989], "neighbours": {"Ge": {"Ge": {"number": 0.125, "distance_angstrom": 2.555}, "Si": {"number": 0.001, "distance_angstrom": 2.41}, "Se": {"number": 3.641, "distance_angstrom": 2.423}}, "Si": {"Ge": {"number": 0.005, "distance_angstrom": 2.41}, "Si": {"number": 0.005, "distance_angstrom": 2.307}, "Se": {"number": 3.99, "distance_angstrom": 2.296}}, "Se": {"Ge": {"number": 1.707, "distance_angstrom": 2.423}, "Si": {"number": 0.374, "distance_angstrom": 2.296}, "Se": {"number": 0.013, "distance_angstrom": 2.371}}}, "small_cells": {"asked": 6, "relaxed": 6, "with_hse06": 6, "whose_relaxation_ended_early": 0, "with_crystalline_order": 0}, "run_times": ["a learned potential's quench at 0.5 K/ps in LAMMPS, 4 melts to a run, 4 runs (400 atoms): 7,572 to 7,704 s each on 4 vCPUs (Intel Xeon).", "a learned potential's quench of 6 small cells in LAMMPS (80 atoms): 243 s on 4 vCPUs (AMD EPYC).", "r²SCAN-D3 relaxation, 6 runs (79 to 81 atoms): 87 to 284 s each on 16 vCPUs (AMD EPYC, Intel Xeon).", "r²SCAN-D3 single point, 6 runs (79 to 81 atoms): 9 to 32 s each on 16 vCPUs (AMD EPYC, Intel Xeon).", "HSE06 single point, 6 runs (79 to 81 atoms): 27 to 104 s each on 16 vCPUs (AMD EPYC, Intel Xeon)."]}